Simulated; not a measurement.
{"formula": "MgCdS2", "space_group": "P-4m2", "property": "spin–orbit splittings at the band edges", "method": {"name": "r²SCAN with spin–orbit coupling", "program": "dft", "known_error": "In our tests on 11 semiconductors with no atom heavier than tellurium, r²SCAN's split-off energies were typically 5% under the measured ones (in Carrier and Wei, arXiv:cond-mat/0403409), while its gaps are usually too narrow, and its spin splittings have had only one test against measurement (Sakano et al., arXiv:1205.3005)."}, "notes": ["The bands, and so the gap, were made self-consistent with spin–orbit coupling, with no atom moved.", "The remaining notes are on the crystal's structure and ground state.", "The gap in r²SCAN is typically 20 to 30% too narrow, by our tests."], "caution": "The crystal's structure or ground state is in some doubt; see the notes after the results.", "structure": {"cell": {"a": 4.086, "c": 5.744}, "sites": [["Mg", "1a", 0, 0, 0], ["Cd", "1c", 0.5, 0.5, 0.5], ["S", "2g", 0, 0.5, 0.2366]], "relaxed_in": "r²SCAN", "starting_structure": "a calculated one from the Alexandria database"}, "values": {"r²SCAN_gap_without_the_coupling_eV": 2.63, "r²SCAN_gap_with_the_coupling_eV": 2.61, "valence_top_at": "Γ", "conduction_bottom_at": "Γ", "valence_spin_splitting_meV": 0, "valence_spin_splitting_coefficient_α_eV_Å": "under 0.05", "conduction_spin_splitting_meV": 0, "conduction_spin_splitting_coefficient_α_eV_Å": "under 0.05"}, "ground_state": {"method": "r²SCAN", "program": "dft", "energy_above_hull_meV_per_atom": 17, "magnetic_order": "none"}, "notes_on_the_results": {"notes": ["Without the coupling, the valence edge at Γ has three levels within 144 meV. With it, the second pair of levels there lies 32 meV lower than the first, and the third 173 meV lower. The closest fit to one threefold level has a split-off energy of 62 meV. That doesn't count as a value, since unrelated levels can fit an energy so far under their spread by chance.", "Without the coupling, the conduction edge isn't a threefold level that lies clear of the other bands, so it gets no split-off energy.", "Spins at the valence edge: the band's two branches lie within 1 meV of each other. Near Γ they have no splitting that is linear in k, or one with a coefficient under 0.05 eV Å.", "Spins at the conduction edge: the band's two branches lie within 1 meV of each other. Near Γ they have no splitting that is linear in k, or one with a coefficient under 0.05 eV Å.", "The remaining notes are on the crystal's structure and ground state.", "Learned potentials relaxed some other structures of this formula and put them higher, and DFT didn't calculate them, so one may still be lower."]}, "run_times": {"this_property": ["r²SCAN+SOC single point with band energies (4 atoms, 96 k-points, with a search for the band edges): 8 s on 16 vCPUs (AMD EPYC)."]}}